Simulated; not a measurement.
{"film": "Mo5Si3", "face": "Mo₅Si₃(110)", "precursor": "MoF5", "co_reactants": ["Si3H8"], "about": "A calculated cycle of thermal atomic layer deposition (ALD), in growth on one face of the film itself, so it says nothing of nucleation on another material. Its values are calculated, and use a measurement only where they say so. The precursor and the process may never have been tried, and volatility wasn't calculated. * marks an adsorbed species, (g) a gas and (s) a solid. Formulas show which atoms are joined, and no multiple bonds.", "caveat": "In rev-vdW-DF2's tests of this slab with Cl, CO and an adatom, a finer k-mesh than the energies' moved an energy of adsorption by up to 0.01 eV (0.7%), a wider cell (where the site was the same) by 0.010 eV (0.5%), and more held layers by 0.11 eV (5.8%), where the percentages are of those energies' mean size.", "series": ["Thermal ALD on Mo₅Si₃(110) with Si3H8, in which the metal's precursor changes", "Thermal ALD on Mo₅Si₃(110) from MoF5, in which the co-reactant changes", "Thermal ALD from MoF5 and Si3H8, in which the film or its face changes"], "conditions": "MoF5 at 10 Pa for 2 s, then Si3H8 at 100 Pa for 10 s, each followed by 5 s in vacuum. Single MoF5 units are in equilibrium with larger molecules, which are taken to land as such units with no barrier.", "method": {"slab": "The slab was cut from the crystal at rev-vdW-DF2's lattice (a = 9.661, c = 4.905 Å), and is 6.8 Å thick, with its lowest 39% of atoms held and Si outermost. In rev-vdW-DF2 it had the lowest surface energy of 18 endings of 3 low-index faces that aren't polar, each in its smallest cell, at chemical potentials midway between those of the film's equilibria with its two neighbouring solids.", "dft": "Plane-wave PAW DFT in our DFT code. Each adsorbed fragment and each step was calculated alone on a slab about 11 to 14 Å wide. Learned potentials proposed poses and paths, and rev-vdW-DF2 gave the structures and the adsorbates' harmonic vibrations. r²SCAN+rVV10, optB88-vdW and RPBE are single points on those. optB88-vdW is close kin to rev-vdW-DF2, so their agreement shows little. RPBE has no dispersion, and can leave a molecule unbound on those structures, which acts as a false barrier to its landing, so its kinetics means little for bulky precursors.", "network": "The steps were listed by rule: the loss of each ligand, the scissions of small fragments, chosen transfers of H and of ligands, and the ways to volatile products. A step outside that list may be faster. A metal complex or silane that any of our cycles doses is taken only in the pose in which it lands, even where a step makes it on the face. Some have a form that is lower by 0.2 to about 2 eV, so such a step can be far too slow.", "rates": "Harmonic transition-state theory, on the adsorbates' own modes less a saddle's lowest, with those under 50 cm⁻¹ raised to that, and ideal gases with their full entropy. There's no tunnelling, and equivalent paths count once. Diffusion and a molecule's landing in its adsorbed state are assumed to have no barrier. An atom joins or leaves a solid, with no barrier, as a bare adatom. On a flat face a lone one usually lies well above the solid, so the last ligand may leave more easily at a real step or island. A metal atom can also do so with one of the face's O, as at a kink, and in a further run with one halogen. Either can give etching, which may or may not be real. Where DFT's layers of a compound film's own elements, or of Al or Zn, gather into islands, atoms also pass straight between those and the solids, which can speed etching as well as growth, though a step's values are a lone adatom's. Other atoms first have to leave theirs.", "simulation": "Our own mean-field rate equations, with 15 sites a nm² and nothing fitted to measurements, ran from the clean face for up to 100 cycles. Residues can go on building up for thousands, so even a growth that isn't marked as still changing may later fall, or stop. By-products never return, one with a metal, Si or B but no C or H leaves no faster than its vapour pressure in that functional allows (where it isn't also a reactant, and the calculated solids and 100 Pa of O2 can make it up; RPBE's is often many powers of ten above the others', and can give false etching), and the face keeps its structure. In a cycle, residues stay on top and block the face, and a solid that their chemical potentials favour is only noted. The precursor was also run by itself, on the steps that all its cycles on this face share, and once more with its metal's carbides, nitrides, oxides and phosphides free to grow and one atomic layer of the film within reach. Any carbon of its own can also become graphite, with no barrier, in a third such run, and in no other. In those three its own O, and its N except on a nitride, are crowded as its other fragments are. No other solid has a surface of its own, so the model can miss the growth of an oxide that ends a real window. The cycles ended sooner only where they repeated exactly, or were very slow to integrate. Any others are marked as still changing if their deposit varied by over 5% plus 0.005 atoms a nm² in the last 30, unless they swing. A swing's mean can depend on the time steps. The metal and each calculated compound of the film's two elements can grow, with no barrier to nucleation or to mixing, though a bare metal atom reaches a compound only through its pure solid, and one atomic layer of the earlier film can react in each cycle, or in the whole of a reactant's run by itself. Many windows rest on that depth. Si or B that nothing takes up stays adsorbed, so its dose limits itself by assumption. Bare foreign adatoms that are under 1e-20 a site name no solid, unless the face also holds islands of them, or bare carbon chains.", "crowding": "A fragment's binding weakens as in DFT's layers of it, or of one with the same two or more atoms other than H, and steeply beyond the densest, which a small cell can make too sharp for a large ligand. Any other, and NH3, is raised by the layer's spreading pressure times its van der Waals footprint, and if it's volatile by at most its binding. Any attraction in DFT's layers is left out, unless single atoms gather into islands. A gas with a calculated vapour pressure counts as volatile above 1e-4 Pa, a sharp switch that can itself start or stop the growth. Only this cycle's own layers lend their curves, so another cycle on this face may crowd the same fragment differently. A molecule that may lie on top of the layer takes almost no room, so one that evaporates slowly can pile up past a layer. A metal complex's saddle is raised as its reactants are, and any other by the mean of its two sides. There are no hydrogen bonds between unlike species, so NH3 and H2O are hindered too much. In 5678 of our rev-vdW-DF2 calculations of a fragment or a saddle in a layer of another, made after this rule was chosen, the mean rise was 0.52 eV, and 0.80 eV by this rule, whose mean error was 0.50 eV (77% of the rises' mean size). 40% of those layers were of O, CO, Cl or F, and 75% on pure metals. A full layer can jam, since a step's products need their whole size in it, which can give a false lack of growth. Growth can be very sensitive to those sizes: making one residue 7% smaller cut one cycle's a hundredfold, and giving fragments that differ only in H their own sizes, in place of one, moved some onsets by over 200 K, in several functionals alike. The model also assumes that H crowds only H, that bare metal atoms crowd only each other, that a co-reactant's own O, N, halogen, Si, B, Al or Zn species crowd only each other (but for O beside a halide or oxide precursor), and that all the rest crowd each other. In DFT's layers those groups do crowd each other. The assumption stands in for a real layer's defects and for reactions on top of it, so the groups' amounts can add up to more than a real face holds. One further run has a single group."}, "checks_against_measurements": ["This model missed our pass mark against published processes (70% of each outcome right, and temperatures within 50 K, better than guessing their median and 75% in order). So did an earlier version, whose cases guided its changes. It ran at its own doses, on flat faces, and is fitted to no case, but wasn't built blind to any. Growth counted, self-limited or not, at any temperature that the paper tried, unless one foreign solid stayed favoured. The figures are rev-vdW-DF2's. Its new cases are too few for a pass. Of 6 processes that grew the metal, it grew it in 3, but all of those are just old cases with one more dose. In 6 that grew an oxide or a nitride, it grew no metal, but nothing else either. For 7 precursors, its temperatures of decomposition were a mean 219 K from the published ones (42% of the absolute temperature; +162 K with its sign), or 120 K (23%; +40 K) if their carbon can become graphite, against 85 K for guessing their median. Many of the published ones are only upper bounds, and one is disputed. On the old cases, which are no test of the changes, it grew the metal in 19 of the 24 that did (RPBE in 4, and rev-vdW-DF2 in 2 if every adsorbate crowds every other), and wrongly in 3 of the 11 that didn't. It was off by 78 K (16%; +58 K) in 18 lowest reported temperatures of growth, against 47 K for guessing, and by 267 K (50%; +255 K) in 8 of decomposition, or 126 K (24%; +37 K) with graphite, against 86 K. Temperatures outside 50 to 650 °C count as those ends, and without graphite 9 of the 15 precursors didn't decompose below 650 °C. Most of the processes that grew the metal burn the ligands of Ru, Rh or Ir, and none confirms the model's growth from a chloride, or of a silicide or an aluminide.", "The model also missed our pass mark on published processes for Co, Cu, Ni, Pt, W and four nitrides, with no silicide or aluminide among them. They were listed beforehand, but the model was then changed after runs on closely related cycles, and a few weren't calculated. In rev-vdW-DF2 it grew the metal in 13 of 15 that did (7 if every adsorbate crowds every other, and 4 in RPBE), though two of those were only a Cu precursor's own decomposition. The count stayed at 13 until more of nitrogen's steps were added, which made it 14, but that came after these results had been seen, so the gain is no test. It grew the metal in just 2 of 12 more that had been set aside as poorer tests. It grew a conducting nitride in 2 of 10 that did, and only from 450 °C. Of 28 that gave an oxide, another nitride or nothing, it wrongly grew the conductor in 11 (4 with that crowding), and nothing in 14. With O₂ or O₃ as the only co-reactant, all 12 processes of Co, Cu, Ni and W really gave oxides, but it gave the metal in 7. It was off by a mean 122 K (23% of the absolute temperature; +89 K with its sign) in 11 lowest reported temperatures of growth, most of all on the nitrides, against 79 K for guessing their median. In 11 temperatures of decomposition, many only bounds and none on Cu or Ni, it was off by 264 K (51%; +264 K), or 135 K (26%; +84 K) with graphite, against 66 K. Those figures count as 650 °C the 2 that didn't grow below that, and the 7 that didn't decompose (1 with graphite).", "Against the tabulated enthalpies of 26 whole reactions of 12 precursors (halides, carbonyls and RuO₄), for each molecule of precursor, the mean absolute error was 1.57 eV (47% of the mean size) in rev-vdW-DF2, 1.59 (47%) in r²SCAN+rVV10, 1.94 (57%) in optB88-vdW and 1.76 (52%) in RPBE. Every one was too far uphill in every method, so the methods' spread doesn't show this error. VASP repeated three of them in all but RPBE, and was a further 0.05 to 0.36 eV uphill (2% to 13% of the error). In rev-vdW-DF2, 93 differences between them of over 0.3 eV (5.1 on average) were 15% off, and 95% had the right sign. So rev-vdW-DF2 missed our pass mark (0.5 eV and 15%). For 3 that burn two precursors' ligands, the mean absolute error was 5.53 eV (8.9% of the mean size) in rev-vdW-DF2, 4.46 (7.1%) in r²SCAN+rVV10, 5.67 (9.1%) in optB88-vdW and 4.88 (7.8%) in RPBE. So rev-vdW-DF2 missed our pass mark (the same).", "Against 15 barriers of small molecules on Ru, Rh, Ir and NiAl, derived from measurements (three are those of functionals that match molecular beams, one of them RPBE), the mean absolute error was 0.41 eV (46% of the mean size) in rev-vdW-DF2, 0.50 (55%) in r²SCAN+rVV10, 0.35 (39%) in optB88-vdW and 0.16 (18%) in RPBE. On average rev-vdW-DF2 put the 7 from the gas 0.56 eV (77%) too low, the 5 splittings on the surface 0.29 eV (31%) too low and the 3 recombinations 0.28 eV (22%) too high. In rev-vdW-DF2, 29 differences between them of over 0.2 eV (0.87 on average) were 58% off, and 86% had the right sign. So rev-vdW-DF2 missed our pass mark (0.2 eV and 25%, with differences under 50% off and 85% right in sign). RPBE met it. Trends between faces are barely tested. No measured case had a halogen, a precursor or a large ligand, or was on Mo or a silicide.", "Against 9 binding energies of H, O and small molecules on Ru, Rh and Ir, derived from measurements, the mean absolute error was 0.33 eV (29% of the mean size) in rev-vdW-DF2, 0.49 (43%) in r²SCAN+rVV10, 0.33 (29%) in optB88-vdW and 0.29 (25%) in RPBE. In rev-vdW-DF2, all of them were too strong. RPBE's error is mostly that of NH₃ and two alkanes, which it binds too weakly or not at all. In rev-vdW-DF2, 7 differences between them of over 0.2 eV (0.61 on average) were 25% off, and 100% had the right sign. So rev-vdW-DF2 missed our pass mark (0.2 eV and 25%, with differences under 50% off and 85% right in sign). Trends between faces are barely tested. No measured case had a halogen, a precursor or a large ligand, or was on Mo or a compound."], "this_network": {"fragments": 34, "steps": {"with a saddle": 40, "with no saddle on their lowest proposed path": 2, "with an estimated top": 3, "dropped, since a fragment of theirs falls apart by itself": 1}, "layers": 7}, "how_steps_are_given": "Each functional's list is the reaction energy and the barrier (electronic, in eV), and log10 of the rate constant per second at 200, 300 and 400 °C. All are for the bare face, and count from reactants that lie apart, so crowding changes them. A rate is the constant times each reactant's coverage, and a landing's is for one site at its dose's pressure. The bonds and the prefactor are rev-vdW-DF2's, and the prefactor goes with the electronic barrier at 300 °C. The lists of fastest steps rank only scissions, chosen transfers and desorption, and not additions or most other reverse steps, which may be faster.", "cycle": {"simulation": "rev-vdW-DF2's at 300 °C", "outcome": "self-limited growth, off the film's composition; a dose converts or removes nearly all of the main solid within reach, so the amounts may depend on that assumed depth", "its last cycle's balance for each Mo atom, to two figures, without traces but with side reactions, which an endless supply of gas can make huge": "83 MoF5(g) + 8.8 Si3H8(g) → MoSi2(s) + 1.8 MoF6(g) + 80 MoF4(g) + 17 SiF4(g) + 0.35 SiHF3(g) + 0.71 SiH2F2(g) + 6.1 SiF2(g) + 0.21 SiH3F(g) + 34 H2(g)", "route": "One closed route along that cycle's net flows, for one unit of MoSi2. Others run beside it, so its net reaction needn't be the balance.", "net": {"reaction": "MoF5(g) + 13/12 Si3H8(g) → MoSi2(s) + 5/4 SiF4(g) + 13/3 H2(g)", "electronic energy, and free energy at 200, 300 and 400 °C with each gas at 1 bar, in eV": {"rev-vdW-DF2": [-7.8, -9.2, -9.46, -9.72], "r²SCAN+rVV10": [-8.11, -9.51, -9.77, -10.03], "optB88-vdW": [-7.25, -8.65, -8.91, -9.18], "RPBE": [-6.73, -8.13, -8.39, -8.66]}, "agreement": "The functionals agree on the sign at 300 °C, where they differ by up to 1.38 eV, or 15% of its mean size.", "by_other_methods": {"about": "Enthalpy at 298 K, partly from measurement. The gases and the solid's free atoms are in each method, in Gaussians, with rev-vdW-DF2's vibrations. The atoms condense by their elements' measured enthalpies of sublimation (CRC Handbook, 2000), and a compound forms from its elements in rev-vdW-DF2. It has no spin–orbit coupling, whose lowering of a heavy atom would put deposition further downhill. No rate or simulation uses it. Against the tabulated enthalpies of 12 reductions of gaseous halides and oxides by H₂, the mean absolute error was 0.46 eV (20% of the mean size) in ωB97M-V, 0.55 (23%) in ωB97M(2) and 0.35 (15%) in CCSD(T). So ωB97M-V missed our pass mark (0.5 eV and 15%). On the 26 reactions by which the slabs' methods were checked, the mean absolute error was 0.72 eV (21% of the mean size) in ωB97M-V, 0.85 (25%) in ωB97M(2) and 0.32 (9.4%) in CCSD(T). On the 3 that burn ligands, the mean absolute error was 1.68 eV (2.7% of the mean size) in ωB97M-V, 1.68 (2.7%) in ωB97M(2) and 0.32 (2.1%) in CCSD(T) (on the 1 that gave a value). No scored case had Rh or Ir.", "enthalpy_at_25_°C_eV": {"CCSD(T)": -10.23, "ωB97M-V": -9.41, "ωB97M(2)": -9.26}}}, "doses": [{"dose": "MoF5", "sum": "MoF5(g) + 5/4 Si* → Mo(s) + 5/4 SiF4(g)", "steps": [{"step": "MoF5(g) → MoF5*", "rev-vdW-DF2": [-2.6, 0.0, 3.8, 3.7, 3.7], "r²SCAN+rVV10": [-2.86, 0.0, 3.6, 3.7, 3.7], "optB88-vdW": [-2.7, 0.0, 3.8, 3.7, 3.7], "RPBE": [-1.17, 0.0, 3.8, 3.7, 3.7]}, {"step": "MoF5* → MoF4* + F*", "rev-vdW-DF2": [-0.16, 0.04, 12.3, 12.4, 12.4], "r²SCAN+rVV10": [-0.06, 0.06, 12.1, 12.2, 12.3], "optB88-vdW": [-0.16, 0.04, 12.3, 12.4, 12.4], "RPBE": [-0.35, 0.0, 12.8, 12.8, 12.8], "bonds_at_the_saddle": "Mo–F 2.65 Å", "log10_prefactor": 12.7}, {"step": "MoF4* → MoF3* + F*", "note": "In DFT further bonds parted beyond its top.", "rev-vdW-DF2": [-0.81, 0.2, 10.4, 10.7, 11.0], "r²SCAN+rVV10": [-0.93, 0.06, 11.9, 12.0, 12.0], "optB88-vdW": [-0.73, 0.26, 9.8, 10.2, 10.6], "RPBE": [-0.84, 0.2, 10.4, 10.7, 11.0], "bonds_at_the_saddle": "Mo–F 2.32 Å", "log10_prefactor": 12.5}, {"step": "MoF3* → MoF2* + F*", "rev-vdW-DF2": [-0.34, 0.21, 10.9, 11.3, 11.6], "r²SCAN+rVV10": [-0.32, 0.19, 11.1, 11.4, 11.7], "optB88-vdW": [-0.32, 0.19, 11.1, 11.4, 11.7], "RPBE": [-0.53, 0.17, 11.3, 11.6, 11.8], "bonds_at_the_saddle": "Mo–F 2.38 Å", "log10_prefactor": 13.1}, {"step": "MoF2* → MoF* + F*", "note": "Its lowest proposed path had no saddle. Any further barrier is the height of a pose on that path over the lowest one.", "rev-vdW-DF2": [-0.46, 0.04, 12.3, 12.4, 12.4], "r²SCAN+rVV10": [-0.46, 0.03, 12.3, 12.4, 12.4], "optB88-vdW": [-0.43, 0.05, 12.2, 12.3, 12.3], "RPBE": [-0.61, 0.03, 12.4, 12.4, 12.5], "log10_prefactor": 12.7}, {"step": "MoF* → Mo* + F*", "rev-vdW-DF2": [0.84, 1.42, -2.7, -0.1, 1.8], "r²SCAN+rVV10": [0.84, 1.46, -3.2, -0.4, 1.5], "optB88-vdW": [0.85, 1.41, -2.6, 0.0, 1.8], "RPBE": [0.9, 1.64, -5.0, -2.0, 0.1], "bonds_at_the_saddle": "Mo–F 4.12 Å", "log10_prefactor": 12.4}, {"step": "Si* + F* → SiF*", "times": "5/4", "rev-vdW-DF2": [-0.5, 0.59, 6.4, 7.5, 8.2], "r²SCAN+rVV10": [-0.5, 0.8, 4.2, 5.7, 6.7], "optB88-vdW": [-0.55, 0.52, 7.2, 8.1, 8.8], "RPBE": [-0.45, 0.83, 3.8, 5.4, 6.5], "bonds_at_the_saddle": "F–Si 2.04 Å", "log10_prefactor": 12.7}, {"step": "SiF* + F* → SiF2*", "times": "5/4", "rev-vdW-DF2": [-0.5, 0.43, 7.5, 8.3, 8.9], "r²SCAN+rVV10": [-0.52, 0.51, 6.7, 7.7, 8.3], "optB88-vdW": [-0.54, 0.41, 7.7, 8.5, 9.0], "RPBE": [-0.5, 0.54, 6.4, 7.4, 8.1], "bonds_at_the_saddle": "Si–F 2.67 Å", "log10_prefactor": 12.1}, {"step": "SiF2* + F* → SiF3*", "times": "5/4", "rev-vdW-DF2": [-0.21, 0.36, 8.6, 9.3, 9.8], "r²SCAN+rVV10": [-0.3, 0.35, 8.7, 9.4, 9.8], "optB88-vdW": [-0.24, 0.38, 8.5, 9.2, 9.6], "RPBE": [-0.12, 0.39, 8.3, 9.0, 9.5], "bonds_at_the_saddle": "F–Si 2.16 Å", "log10_prefactor": 12.5}, {"step": "SiF3* + F* → SiF4*", "times": "5/4", "rev-vdW-DF2": [0.46, 1.28, -1.2, 1.2, 2.9], "r²SCAN+rVV10": [0.44, 1.29, -1.2, 1.2, 2.9], "optB88-vdW": [0.44, 1.28, -1.1, 1.3, 3.0], "RPBE": [0.09, 1.17, 0.1, 2.3, 3.8], "bonds_at_the_saddle": "Si–F 1.73 Å", "log10_prefactor": 12.5}, {"step": "SiF4* → SiF4(g)", "times": "5/4", "rev-vdW-DF2": [0.22, 0.22, 12.9, 13.1, 13.1], "r²SCAN+rVV10": [0.28, 0.28, 12.4, 12.7, 12.9], "optB88-vdW": [0.3, 0.3, 12.1, 12.4, 12.7], "RPBE": [-0.09, 0.0, 13.0, 13.1, 13.1], "log10_prefactor": 15.0}, {"step": "Mo* → Mo(s)", "reaction_energy_eV": {"rev-vdW-DF2": -1.62, "r²SCAN+rVV10": -1.6, "optB88-vdW": -1.6, "RPBE": -1.41}}]}, {"dose": "Si3H8", "sum": "Mo(s) + 13/12 Si3H8(g) → MoSi2(s) + 13/3 H2(g) + 5/4 Si*", "steps": [{"step": "Si3H8(g) → SiH2SiH2SiH2* + 2 H*", "times": "13/12", "note": "No minimum was found for Si3H8*, whose pieces stand for it.", "rev-vdW-DF2": [-3.7, 0.0, 4.9, 4.9, 4.8], "r²SCAN+rVV10": [-3.93, 0.0, 4.9, 4.9, 4.8], "optB88-vdW": [-3.52, 0.0, 4.9, 4.9, 4.8], "RPBE": [-2.33, 0.0, 4.9, 4.9, 4.8]}, {"step": "SiH2SiH2SiH2* → SiH2SiH2* + SiH2*", "times": "13/12", "rev-vdW-DF2": [0.22, 0.85, 3.9, 5.5, 6.5], "r²SCAN+rVV10": [0.21, 0.76, 4.9, 6.2, 7.2], "optB88-vdW": [0.24, 1.05, 1.7, 3.7, 5.0], "RPBE": [0.21, 0.92, 3.2, 4.9, 6.0], "bonds_at_the_saddle": "Si–Si 2.85 Å", "log10_prefactor": 12.9}, {"step": "SiH2SiH2* → 2 SiH2*", "times": "13/12", "rev-vdW-DF2": [-0.08, 0.25, 10.2, 10.6, 10.9], "r²SCAN+rVV10": [-0.02, 0.22, 10.5, 10.8, 11.1], "optB88-vdW": [-0.13, 0.37, 8.9, 9.5, 9.9], "RPBE": [-0.04, 0.36, 9.0, 9.6, 10.0], "bonds_at_the_saddle": "Si–Si 2.94 Å", "log10_prefactor": 12.8}, {"step": "SiH2* → SiH* + H*", "times": "13/4", "rev-vdW-DF2": [-0.3, 0.32, 9.5, 10.0, 10.4], "r²SCAN+rVV10": [-0.38, 0.19, 10.9, 11.2, 11.4], "optB88-vdW": [-0.24, 0.39, 8.8, 9.4, 9.9], "RPBE": [-0.25, 0.24, 10.3, 10.7, 10.9], "bonds_at_the_saddle": "Si–H 1.88 Å", "log10_prefactor": 12.8}, {"step": "SiH* → Si* + H*", "times": "13/4", "rev-vdW-DF2": [0.0, 0.35, 9.8, 10.4, 10.8], "r²SCAN+rVV10": [0.0, 0.4, 9.2, 9.9, 10.4], "optB88-vdW": [0.08, 0.36, 9.7, 10.3, 10.7], "RPBE": [-0.04, 0.26, 10.7, 11.2, 11.5], "bonds_at_the_saddle": "Si–H 2.01 Å", "log10_prefactor": 13.5}, {"step": "5/3 Mo(s) + Si* → 1/3 Mo5Si3(s)", "times": "3/5", "reaction_energy_eV": {"rev-vdW-DF2": -1.21, "r²SCAN+rVV10": -1.34, "optB88-vdW": -1.14, "RPBE": -1.21}}, {"step": "1/7 Mo5Si3(s) + Si* → 5/7 MoSi2(s)", "times": "7/5", "reaction_energy_eV": {"rev-vdW-DF2": -0.76, "r²SCAN+rVV10": -0.83, "optB88-vdW": -0.7, "RPBE": -0.74}}, {"step": "2 H* → H2*", "times": "13/3", "note": "Its top is the highest of several saddles.", "rev-vdW-DF2": [1.01, 1.18, 2.1, 4.3, 6.0], "r²SCAN+rVV10": [1.17, 1.29, 0.9, 3.4, 5.2], "optB88-vdW": [0.96, 1.14, 2.5, 4.7, 6.3], "RPBE": [0.86, 1.11, 2.8, 5.0, 6.5], "bonds_at_the_saddle": "H–H 0.76 Å", "log10_prefactor": 14.8}, {"step": "H2* → H2(g)", "times": "13/3", "rev-vdW-DF2": [0.06, 0.06, 11.4, 11.4, 11.3], "r²SCAN+rVV10": [0.05, 0.05, 11.5, 11.4, 11.4], "optB88-vdW": [0.07, 0.07, 11.3, 11.2, 11.2], "RPBE": [-0.01, 0.0, 12.2, 12.0, 11.8], "log10_prefactor": 11.9}]}]}, "competing_reactions": {"fastest_steps_of_each_reactant_and_ligand": {"MoF5*": [{"step": "MoF5* → MoF4* + F*", "values": "as above"}, {"step": "MoF5* + Si* → MoF4* + SiF*", "rev-vdW-DF2": [-0.66, 0.2, 2.6, 4.2], "r²SCAN+rVV10": [-0.56, 1.54, -2.7, 0.2, 2.2], "optB88-vdW": [-0.71, 1.2, 1.0, 3.2, 4.8], "RPBE": [-0.8, 1.17, 1.3, 3.4, 5.0], "bonds_at_the_saddle": "Mo–F 2.08 Å, F–Si 2.16 Å", "log10_prefactor": 13.8}, {"step": "MoF5* + SiH3* → MoF4* + SiH3F*", "rev-vdW-DF2": [-0.04, 1.74, -4.5, -1.3, 0.9], "r²SCAN+rVV10": [0.01, 1.83, -5.5, -2.1, 0.2], "optB88-vdW": [0.02, 1.82, -5.4, -2.1, 0.2], "RPBE": [-0.22, 1.58, -2.8, 0.0, 2.1], "bonds_at_the_saddle": "Mo–F 2.84 Å, F–Si 2.97 Å", "log10_prefactor": 13.9}, {"step": "MoF5* → MoF5(g)", "rev-vdW-DF2": [2.6, 2.6, -7.8, -3.1, 0.1], "r²SCAN+rVV10": [2.86, 2.86, -10.6, -5.4, -1.9], "optB88-vdW": [2.7, 2.7, -8.9, -4.0, -0.7], "RPBE": [1.17, 1.17, 7.4, 9.4, 10.8], "log10_prefactor": 19.7}]}, "the_precursor_alone": {"about": "One dose and purge of the precursor on the clean face at 400 °C, in rev-vdW-DF2's simulation.", "gases_given_off_less_taken_up_per_nm2": {"MoF5(g)": -39, "MoF4(g)": 36, "SiF4(g)": 5.6, "MoF6(g)": 2.5}, "left_on_each_nm2": {"F*": 14}, "one_of_its_routes": "MoF5(g) → MoF4(g) + F*", "steps": [{"step": "MoF5(g) → MoF5*", "values": "as above"}, {"step": "MoF5* → MoF4* + F*", "values": "as above"}, {"step": "MoF4* → MoF4(g)", "rev-vdW-DF2": [2.6, 2.6, -7.7, -3.0, 0.2], "r²SCAN+rVV10": [2.52, 2.52, -6.9, -2.4, 0.7], "optB88-vdW": [2.64, 2.64, -8.1, -3.4, -0.1], "RPBE": [1.23, 1.23, 6.9, 9.0, 10.4], "log10_prefactor": 19.8}]}, "by_thermodynamics": {"about": "Each reactant's most favourable overall reaction by itself or with the film, whatever its rate, among the calculated solids and this network's gases, by rev-vdW-DF2's free energy at 300 °C.", "MoF5": {"reaction": "19/16 Mo5Si3(s) + MoF5(g) → 37/16 Mo3Si(s) + 5/4 SiF4(g)", "electronic energy, and free energy at 200, 300 and 400 °C with each gas at 1 bar, in eV": {"rev-vdW-DF2": [-4.81, -4.66, -4.64, -4.61], "r²SCAN+rVV10": [-5.09, -4.94, -4.91, -4.89], "optB88-vdW": [-4.86, -4.71, -4.69, -4.66], "RPBE": [-4.34, -4.19, -4.16, -4.13]}, "agreement": "The functionals agree on the sign at 300 °C, where they differ by up to 0.75 eV, or 16% of its mean size."}, "Si3H8": {"reaction": "3/7 Mo5Si3(s) + Si3H8(g) → 15/7 MoSi2(s) + 4 H2(g)", "electronic energy, and free energy at 200, 300 and 400 °C with each gas at 1 bar, in eV": {"rev-vdW-DF2": [-2.48, -3.83, -4.08, -4.33], "r²SCAN+rVV10": [-2.49, -3.85, -4.09, -4.35], "optB88-vdW": [-1.86, -3.22, -3.46, -3.72], "RPBE": [-1.88, -3.23, -3.48, -3.73]}, "agreement": "The functionals agree on the sign at 300 °C, where they differ by up to 0.63 eV, or 17% of its mean size."}}, "decomposition_in_the_gas": {"method": "Single points in Gaussian bases in our DFT code, on PBE0-D3(BJ) structures, for the single steps that a search with the learned potential OrbMol-v2 found likeliest. Saddles have transition-state theory's rates, and bonds that break without one a ceiling, from rejoining at every collision. The rates are for 10 Pa of the vapour in 100 Pa of N2, and are forward ones alone, so less is lost where the products rejoin. Surfaces, chains and routes of several steps aren't counted, and can be far faster. Against 5 measured rates of silanes' and aluminium alkyls' eliminations at high pressure, the rates were off by a mean factor of 18.1 in ωB97M-V, 19.8 in PBE0-D3(BJ) and 86.0 in r²SCAN-D4. As free-energy barriers, in ωB97M-V, 8 differences between them of over 0.2 eV (0.68 on average) were 29% off, and 100% had the right sign. So ωB97M-V missed our pass mark (tenfold, with differences under 50% off and 85% right in sign). No transition metal's rate was checked, nor the slowing at low pressure. These rates aren't in the simulation.", "MoF5": {"fastest_at_400_°C": "MoF5 → MoF4 + F", "log10 of a ceiling on the calculated channels' forward rate per second at 200, 300 and 400 °C": {"ωB97M-V": [-25.5, -18.1, -12.9], "PBE0-D3(BJ)": [-25.1, -17.8, -12.7], "r²SCAN-D4": [-29.7, -21.5, -15.8], "ωB97M(2)": [-26.7, -18.9, -13.6], "CCSD(T)": [-25.3, -17.9, -12.8]}, "notes_on_the_results": {"doubts": ["The splitting of Mo2F10 or Mo3F15 isn't counted as decomposition. In ωB97M-V, 0.483% of the formula units in 10 Pa are single MoF5 at 100 °C, and 100% at 400 °C. The total lacks their reactions with each other, and the oligomers' own channels."]}}, "Si3H8": {"fastest_at_400_°C": "Si3H8 → SiH3SiH + SiH4", "log10 of a ceiling on the calculated channels' forward rate per second at 200, 300 and 400 °C": {"ωB97M-V": [-6.4, -2.3, 0.6], "PBE0-D3(BJ)": [-8.8, -4.2, -1.2], "r²SCAN-D4": [-8.9, -4.2, -1.1], "ωB97M(2)": [-6.9, -2.7, 0.2], "CCSD(T)": [-7.0, -2.7, 0.2]}}}}, "simulated_growth": {"about": "Simulated every 25 °C. Growth is the metal's atoms a nm² in the last cycle, and counts from 0.15. It's unlimited, as in chemical vapour deposition, if it's over 30 or if a dose of the precursor by itself still deposits over a quarter as much after 200 to 1,900 s of it, on the shared steps, which lack any traps or routes that this cycle's add. That deposit may then still be changing, by tenfold or more. What one reactant deposits otherwise is named at about that share, and etching is a net loss of the metal. Such rates assume an endless supply of gas. Self-limited growth needn't be saturated, since the cycle may clear the residues that stop a reactant by itself. A window is where growth is self-limited, the metal's share of the deposit is within 9 at.% of the film's, the precursor doesn't go on depositing with its residues, and no foreign solid is named. One is named only if it's favoured at the end of every dose (in unlimited growth, of the precursor's), among the elements and the incomplete set of compounds, nearly all binary, that were calculated. The face also has to hold over one atom a nm² of each of its foreign elements, even if only in whole ligands, so a solid may be favoured within a window too. Of several, the one that gains most for each of its atoms is named, though another may be more stable. Where the cycles swing, and no solid passes that test in all of them, one that passes it in over half of them is named. All four functionals put every checked deposition from a halide, a carbonyl or RuO4 too far uphill, by about half of its enthalpy's mean size, so a lack of growth, or etching, may be false even where they agree.", "doubt": "Any metal from the precursor by itself grows at this compound face's rates, though it would soon cover the face, so such growth may be false. MoF4 leaves as fast as its vapour pressure in the model allows at 100 to 150 °C in rev-vdW-DF2; 200 to 275 °C in r²SCAN+rVV10; 150 to 225 °C in optB88-vdW. That rate is an upper bound, and the pressure can be several powers of ten off, so any etching, onset or end of growth there is unsure. Growth counts as self-limited at 300 to 650 °C in r²SCAN+rVV10, though it's unlimited at a lower temperature. Only thresholds tell the two apart, so it may still rise in step with the dose. In rev-vdW-DF2 at 275 to 400 °C a dose converts or removes nearly all of the main solid in the one layer within reach, so with a deeper reach it might go on. Near or below the simulated amounts of F*, DFT's layers rebuild the face or react, so their saturation is unsure, and a real face may go on reacting.", "rev-vdW-DF2": {"outcomes": {"50 to 175 °C": "no growth of Mo5Si3", "200 to 250 °C": "self-limited growth, off the film's composition", "275 to 650 °C": "self-limited growth, off the film's composition; a dose converts or removes nearly all of the main solid within reach, so the amounts may depend on that assumed depth"}, "°C": [100, 150, 200, 250, 300, 350, 400], "Mo in a cycle": [0, 0, 0.23, 4.2, 1.3, 3.6, 5.5], "Si in a cycle": [0, 0.008, 0.47, 8.4, 2.7, 7.2, 11], "Mo from the precursor alone": [0, 0, 0, 0, 0, 0, 0], "at_175_°C_where_the_cycles_give_no_growth": {"left_on_each_nm2": {"Si*": 18, "MoF*": 5.3}, "most_limiting_step": "MoF* → Mo* + F*, in the dose and purge of Si3H8. Its barrier on the bare face is 1.42 eV. Made ten times faster both ways, it raises the growth a few cycles later from 0.035 to 0.34, the most of 20 tried that pile up no residue. Over the last 20 of 200 more cycles the mean growth is 0.34 with that haste, and 0.035 without. It makes a bare adatom, which real growth may not need."}}, "r²SCAN+rVV10": {"outcomes": {"50 to 200 °C": "no growth of Mo5Si3", "225 to 275 °C": "unlimited growth, off the film's composition", "300 to 650 °C": "self-limited growth, off the film's composition; a dose converts or removes nearly all of the main solid within reach, so the amounts may depend on that assumed depth"}, "°C": [100, 150, 200, 250, 300, 350, 400], "Mo in a cycle": [0, 0, 0.08, 2.1, 1.9, 1.8, 1.9], "Si in a cycle": [0, 0, 0.16, 4.2, 3.8, 3.6, 3.7], "Mo from the precursor alone": [0, 0, 0.025, 0.64, 0, 0, 0], "at_200_°C_where_the_cycles_give_no_growth": {"left_on_each_nm2": {"Si*": 18, "MoF*": 5.2, "H*": 0.085}, "most_limiting_step": "MoF* → Mo* + F*, in the dose and purge of Si3H8. Its barrier on the bare face is 1.46 eV. Made ten times faster both ways, it raises the growth a few cycles later from 0.08 to 0.76, the most of 20 tried that pile up no residue. Over the last 20 of 200 more cycles the mean growth is 0.76 with that haste, and 0.08 without. It makes a bare adatom, which real growth may not need."}}, "optB88-vdW": {"outcomes": {"50 to 175 °C": "no growth of Mo5Si3", "200 to 225 °C": "self-limited growth, off the film's composition", "250 to 650 °C": "self-limited growth, off the film's composition; a dose converts or removes nearly all of the main solid within reach, so the amounts may depend on that assumed depth"}, "°C": [100, 150, 200, 250, 300, 350, 400], "Mo in a cycle": [0, 0, 0.27, 0.18, 0.38, 0.82, 2.7], "Si in a cycle": [0, 0.0095, 0.54, 0.36, 0.76, 1.6, 5.3], "Mo from the precursor alone": [0, 0, 0.06, 0, 0, 0, 0], "at_175_°C_where_the_cycles_give_no_growth": {"left_on_each_nm2": {"Si*": 14, "MoF*": 5.3, "H*": 0.12}, "most_limiting_step": "MoF* → Mo* + F*, in the dose and purge of Si3H8. Its barrier on the bare face is 1.41 eV. Made ten times faster both ways, it raises the growth a few cycles later from 0.041 to 0.4, the most of 21 tried that pile up no residue. Over the last 20 of 200 more cycles the mean growth is 0.4 with that haste, and 0.041 without. It makes a bare adatom, which real growth may not need."}}, "RPBE": {"outcomes": {"50 to 200 °C": "no growth of Mo5Si3", "225 to 375 °C": "no growth of Mo5Si3; a dose converts or removes nearly all of the main solid within reach, so the amounts may depend on that assumed depth", "400 to 450 °C": "self-limited growth, off the film's composition; a dose converts or removes nearly all of the main solid within reach, so the amounts may depend on that assumed depth", "475 °C": "no growth of Mo5Si3; a dose converts or removes nearly all of the main solid within reach, so the amounts may depend on that assumed depth", "500 to 650 °C": "etching; a dose converts or removes nearly all of the main solid within reach, so the amounts may depend on that assumed depth"}, "°C": [100, 150, 200, 250, 300, 350, 400], "Mo in a cycle": [0, 0, 0, 0, 0, 0.03, 0.19], "Si in a cycle": [0, 0, 0, 0, 0, 0.06, 0.39], "Mo from the precursor alone": [0, 0, 0, 0, 0, 0, 0], "at_375_°C_where_the_cycles_give_no_growth": {"left_on_each_nm2": {"Si*": 18}, "most_limiting_step": "MoF4* → MoF3* + F*, in the dose and purge of MoF5. Its barrier on the bare face is 0.20 eV. Made ten times faster both ways, it raises the growth a few cycles later from 0.082 to 1.2, the most of 29 tried that pile up no residue. Over the last 20 of 200 more cycles the mean growth is 1.2 with that haste, and 0.084 without."}}, "rev-vdW-DF2, if every adsorbate crowds every other": {"50 to 300 °C": "no growth of Mo5Si3", "325 to 350 °C": "self-limited growth, off the film's composition", "375 to 650 °C": "self-limited growth, off the film's composition; a dose converts or removes nearly all of the main solid within reach, so the amounts may depend on that assumed depth"}, "rev-vdW-DF2, if a metal atom can join or leave the film with one halogen, as at a kink": {"50 to 75 °C": "self-limited growth, off the film's composition", "100 to 350 °C": "self-limited growth, off the film's composition; a dose converts or removes nearly all of the main solid within reach, so the amounts may depend on that assumed depth", "375 to 650 °C": "etching; a dose converts or removes nearly all of the main solid within reach, so the amounts may depend on that assumed depth"}}, "one_simulated_cycle": {"about": "Cycle 3 of rev-vdW-DF2's simulation at 300 °C, on each nm². Only the largest amounts are given.", "doses": [{"dose": "MoF5", "gases_given_off_less_taken_up": {"MoF5(g)": -110, "MoF4(g)": 110, "SiF4(g)": 22, "SiF2(g)": 6.0, "MoF6(g)": 2.4}, "left_after_its_purge": {"F*": 12}, "change_in_solids": {"Mo(s)": 6.0, "MoSi2(s)": -5.0, "Mo3Si(s)": 0.1}}, {"dose": "Si3H8", "gases_given_off_less_taken_up": {"H2(g)": 46, "Si3H8(g)": -12, "SiF2(g)": 2.2, "SiH2F2(g)": 0.96, "SiF4(g)": 0.94, "SiHF3(g)": 0.47, "SiH3F(g)": 0.28}, "left_after_its_purge": {"Si*": 18}, "change_in_solids": {"MoSi2(s)": 6.3, "Mo(s)": -6.0, "Mo3Si(s)": -0.1}}]}, "simulated_window_up_to_400_°C": {"rev-vdW-DF2": "none", "r²SCAN+rVV10": "none", "optB88-vdW": "none", "RPBE": "none", "agreement": "No functional has one.", "rev-vdW-DF2, if every adsorbate crowds every other": "none", "rev-vdW-DF2, if a metal atom can join or leave the film with one halogen, as at a kink": "none", "self-limited growth, without the window's other conditions": {"rev-vdW-DF2": "200 to 400 °C", "r²SCAN+rVV10": "300 to 400 °C", "optB88-vdW": "200 to 400 °C", "RPBE": "400 °C"}}}